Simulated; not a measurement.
{"formula": "La2PdPtO6", "space_group": "C2/m", "property": "spin–orbit splittings at the band edges", "method": {"name": "r²SCAN with spin–orbit coupling", "program": "dft", "known_error": "In our tests on 11 semiconductors with no atom heavier than tellurium, r²SCAN's split-off energies were typically 5% under the measured ones (in Carrier and Wei, arXiv:cond-mat/0403409), while its gaps are usually too narrow, and its spin splittings have had only one test against measurement (Sakano et al., arXiv:1205.3005)."}, "notes": ["The bands, and so the gap, were made self-consistent with spin–orbit coupling, with no atom moved.", "The crystal has an inversion, which with time reversal keeps every level twofold, so no band's spins are split."], "caution": "The crystal's structure or ground state is in some doubt; see the notes after the results.", "values": {"r²SCAN_gap_without_the_coupling_eV": 0.97, "r²SCAN_gap_with_the_coupling_eV": 1.0, "valence_top_at": "Γ", "conduction_bottom_at": "Γ", "valence_spin_splitting_meV": 0, "valence_spin_splitting_coefficient_α_eV_Å": 0, "conduction_spin_splitting_meV": 0, "conduction_spin_splitting_coefficient_α_eV_Å": 0}, "structure": {"cell": {"a": 10.638, "b": 5.369, "c": 5.138, "beta": 112.42}, "sites": [["La", "4i", 0.2344, 0, 0.7194], ["Pd", "2a", 0, 0, 0], ["Pt", "2d", 0, 0.5, 0.5], ["O", "4i", 0.3048, 0, 0.2145], ["O", "8j", 0.0805, 0.2487, 0.3144]], "relaxed_in": "r²SCAN", "starting_structure": "a calculated one from the Alexandria database"}, "ground_state": {"method": "r²SCAN", "program": "dft", "energy_above_hull_meV_per_atom": 58, "magnetic_order": "none"}, "notes_on_the_results": {"notes": ["Without the coupling, neither edge is a threefold level that lies clear of the other bands, so no split-off energy is given.", "The remaining notes are on the crystal's structure and ground state.", "In our tests on compounds of Rh, Ir, Pd, Pt or Au with oxygen or a halogen, so narrow a gap in r²SCAN was typically 45 to 65% narrower than HSE06's, which may itself be too wide."]}, "run_times": {"this_property": ["r²SCAN+SOC single point with band energies (10 atoms, 120 k-points, with a search for the band edges over many further k-points): 17 s on 16 vCPUs (AMD EPYC)."]}}